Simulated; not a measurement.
{"formula": "K2CdPH", "space_group": "P2_1/m", "property": "spin–orbit splittings at the band edges", "method": {"name": "r²SCAN with spin–orbit coupling", "program": "dft", "known_error": "In our tests on 11 semiconductors with no atom heavier than tellurium, r²SCAN's split-off energies were typically 5% under the measured ones (in Carrier and Wei, arXiv:cond-mat/0403409), while its gaps are usually too narrow, and its spin splittings have had only one test against measurement (Sakano et al., arXiv:1205.3005)."}, "notes": ["The bands, and so the gap, were made self-consistent with spin–orbit coupling, with no atom moved.", "The crystal has an inversion, which with time reversal keeps every level twofold, so no band's spins are split.", "Coordinates of k are in the reciprocal axes of the conventional cell.", "The remaining notes are on the crystal's structure and ground state.", "The gap in r²SCAN is typically 20 to 30% too narrow, by our tests."], "values": {"r²SCAN_gap_without_the_coupling_eV": 1.67, "r²SCAN_gap_with_the_coupling_eV": 1.67, "valence_top_at": "zone-boundary point k = (0, 0, 0.5)", "conduction_bottom_at": "zone-boundary point k = (0.5, 0, 0)", "valence_spin_splitting_meV": 0, "valence_spin_splitting_coefficient_α_eV_Å": 0, "conduction_spin_splitting_meV": 0, "conduction_spin_splitting_coefficient_α_eV_Å": 0}, "structure": {"cell": {"a": 7.228, "b": 4.438, "c": 7.92, "beta": 107.62}, "sites": [["K", "2e", 0.1075, 0.25, 0.368], ["K", "2e", 0.2686, 0.25, 0.9543], ["Cd", "2e", 0.5612, 0.25, 0.6622], ["P", "2e", 0.6353, 0.25, 0.3341], ["H", "2e", 0.8217, 0.25, 0.8355]], "relaxed_in": "r²SCAN", "starting_structure": "a calculated one from the Alexandria database"}, "ground_state": {"method": "r²SCAN", "program": "dft", "energy_above_hull_meV_per_atom": 2, "magnetic_order": "none"}, "notes_on_the_results": {"notes": ["Without the coupling, neither edge is a threefold level that lies clear of the other bands, so no split-off energy is given."]}, "run_times": {"this_property": ["r²SCAN+SOC single point with band energies (10 atoms, 36 k-points, with a search for the band edges over many further k-points): 12 s on 16 vCPUs (Intel Xeon)."]}}